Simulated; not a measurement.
{"formula": "Ta3MoS8", "space_group": "Cm", "property": "relaxed structure and formation energy", "method": {"name": "r²SCAN+rVV10", "program": "dft", "known_error": "On layered crystals in our tests, it missed measured formation enthalpies by 0.08 eV per atom and volumes by 1.9% on average. Its competing phases and elements may have used any of our builds. Put on one zero, their energies agreed within 0.13 meV per atom in nine of ten, but about one magnetic run in fifty ended in another state."}, "notes": ["A learned potential took the relaxation's first steps, and DFT finished it. No distortion of lower symmetry was looked for, except any that an order of spins or orbitals brings, so the crystal may be unstable against one.", "The values with spin–orbit coupling rest on a further run, with no atom moved and the spins started along c. All the others leave it out.", "The hull is built from a list of measured and predicted phases of these elements, in the same method. Most of those were relaxed by a learned potential and then loosely by DFT, which in a few left the potential's cell as it was.", "In our tests the cohesive energies of 22 transition metals missed by 0.4 eV per atom on average, and a compound carries its elements' errors in proportion.", "The states at the Fermi level are averaged over about 0.1 eV.", "A label such as Ta1 counts that element's sites, in the structure's order.", "The formation energy is relative to bcc Ta, bcc Mo and orthorhombic S₈.", "Our list of phases has no other structure of this formula, so none was compared.", "The relaxed crystal is itself among the listed phases, one from the Materials Project.", "The magnetic orders were compared without spin–orbit coupling, which is strong on Ta, and can change which is lowest.", "r²SCAN+rVV10 can give a metal moments that are too large, or that the real one lacks, and can choose the wrong order."], "structure": {"cell": {"a": 24.532, "b": 3.295, "c": 5.704, "beta": 94.47}, "sites": [["Ta", "2a", 0, 0, 0], ["Ta", "2a", 0.2502, 0, 0.7447], ["Ta", "2a", 0.4999, 0, 0.5018], ["Mo", "2a", 0.7503, 0, 0.2501], ["S", "2a", 0.0638, 0, 0.3541], ["S", "2a", 0.1883, 0, 0.0645], ["S", "2a", 0.3124, 0, 0.106], ["S", "2a", 0.4358, 0, 0.8114], ["S", "2a", 0.5644, 0, 0.8545], ["S", "2a", 0.6872, 0, 0.5574], ["S", "2a", 0.8135, 0, 0.5997], ["S", "2a", 0.9362, 0, 0.3109]], "relaxed_in": "r²SCAN+rVV10", "before_relaxation": {"source": "a calculated one from the Materials Project", "space_group": "Cm", "cell": {"a": 25.293, "b": 3.309, "c": 5.735, "beta": 94.36}, "sites": [["Ta", "2a", 0, 0, 0], ["Ta", "2a", 0.25, 0, 0.746], ["Ta", "2a", 0.4999, 0, 0.4998], ["Mo", "2a", 0.7501, 0, 0.2523], ["S", "2a", 0.062, 0, 0.3542], ["S", "2a", 0.1902, 0, 0.0672], ["S", "2a", 0.3101, 0, 0.1073], ["S", "2a", 0.438, 0, 0.8127], ["S", "2a", 0.562, 0, 0.854], ["S", "2a", 0.6891, 0, 0.5595], ["S", "2a", 0.8112, 0, 0.6006], ["S", "2a", 0.9379, 0, 0.3125]]}}, "values": {"formation_energy_eV_per_atom": -1.149, "energy_above_hull_meV_per_atom": 7, "cohesive_energy_eV_per_atom": 5.79, "band_gap_eV": 0.0, "states_at_fermi_level_per_eV_per_atom": 0.23, "unenhanced_sommerfeld_coefficient_mJ_per_K2_per_mol_of_atoms": 0.54, "density_g_per_cm3": 6.47, "volume_Å3_per_atom": 19.15, "magnetic_order": "antiferromagnetic", "kind_of_order_is_decided_in_this_method": true, "net_moment_μB_per_formula_unit": 0.0, "formation_energy_with_spin_orbit_eV_per_atom": -1.145, "band_gap_with_spin_orbit_eV": 0.0, "states_at_fermi_level_with_spin_orbit_per_eV_per_atom": 0.27, "dimensions_of_bonding": 2, "is_polar": true, "nearest_neighbours_Å": {"Mo–S": 2.43, "Ta–S": 2.45}, "neighbours": {"Ta1 and Ta3": "6 S at 2.46 to 2.47 Å and 6 Ta at 3.28 to 3.30 Å [TaS₆ trigonal prism]", "Ta2": "6 S (4 at 2.45, 1 at 2.46 and 1 at 2.47 Å), 4 Mo (2 at 3.27 and 2 at 3.32 Å) and 2 Ta at 3.29 Å [TaS₆ trigonal prism]", "Mo": "6 S at 2.43 Å, 4 Ta (2 at 3.27 and 2 at 3.32 Å) and 2 Mo at 3.29 Å [MoS₆ trigonal prism]", "S1, S4, S5 and S8": "3 Ta at 2.46 to 2.47 Å", "S2 and S3": "2 Mo at 2.43 Å and 1 Ta at 2.46 to 2.47 Å", "S6 and S7": "1 Mo at 2.43 Å and 2 Ta at 2.45 Å"}, "lowest_mixture_of_other_formulas": [{"formula": "Ta4MoS10", "space_group": "Cm", "share_of_atoms": 0.938, "formation_energy_eV_per_atom": -1.167, "structure_is_from": "the Materials Project"}, {"formula": "MoS2", "space_group": "P6_3/mmc", "share_of_atoms": 0.062, "formation_energy_eV_per_atom": -0.991, "structure_is_from": "the Materials Project"}], "energy_above_that_mixture_meV_per_atom": 7}, "notes_on_the_results": {"notes": ["Through their 6 S, Ta1 and Ta3 each share edges with 6 Ta. Through its 6 S, Ta2 shares edges with 2 Ta and 4 Mo. Through its 6 S, Mo shares edges with 4 Ta and 2 Mo.", "The strongest bonds, judged by their lengths, form layers, and the shortest contact between those is S–S at 3.54 Å."]}, "run_times": {"relaxation_and_ground_state": ["r²SCAN+rVV10 single point, 6 runs: from 23 s (12 atoms, 225 k-points, light settings) to 4.1 min (24 atoms, 120 k-points, spin-polarised, light settings) on 4 vCPUs, summing to 11 min.", "r²SCAN+rVV10 single point, 5 runs (spin-polarised, light settings): from 13 s (12 atoms, 240 k-points) to 84 s (12 atoms, 225 k-points) on 16 vCPUs, summing to 3.7 min.", "r²SCAN+rVV10 single point, 5 runs (24 atoms, spin-polarised, light settings): from 6 s to 8 s (both of those: 144 k-points) on one H100 GPU, summing to 32 s.", "r²SCAN+rVV10 relaxation, 2 runs (spin-polarised): 5 s (24 atoms, 225 k-points, 2 steps) and 6 s (12 atoms, 192 k-points, 7 steps) on one H100 GPU.", "r²SCAN+rVV10 relaxation, 5 runs (spin-polarised): from 27 s (12 atoms, 405 k-points, 4 steps) to 3.3 min (24 atoms, 96 k-points, 5 steps) on 16 vCPUs, summing to 6.3 min.", "r²SCAN+rVV10 single point with band energies (24 atoms, 225 k-points, bands at 138 k-points, spin-polarised): 7 s on one H100 GPU.", "r²SCAN+rVV10 single point with density of states (24 atoms, 48 k-points, 384-point k-mesh for the density of states, spin-polarised): 35 s on 16 vCPUs (AMD EPYC).", "r²SCAN+rVV10+SOC single point with density of states (24 atoms, 48 k-points, 384-point k-mesh for the density of states): 50 s on one H100 GPU.", "Together these used 3.6 vCPU-hours and 1.7 min of an H100."]}}